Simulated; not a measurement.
{"property": "binding of a point defect to a dislocation", "host": "GaAs", "host_structure": "zinc-blende", "dislocation": "perfect screw dislocation", "burgers_vector": "1/2⟨110⟩, 4.01 Å long", "line": "⟨110⟩", "form": "glide set, reconstructed with a double period, which in r²SCAN lies 0.04 eV/Å above the lowest form found", "defect": "Bi in place of As", "series": ["Substitutes for As, and its vacancy, at the perfect screw dislocation (glide set) in GaAs, by defect", "Bi in place of As at the dislocations of GaAs, by dislocation"], "definition": "The defect's energy in the perfect crystal less that at its best place found at the core, each over the same cell without it, so that a positive value means attraction. The defect is defined by the atoms added and removed, and may take any shape. The main value has the Fermi level at the middle of each method's own gap, and on each side the charge that HSE06 makes stable there, among those found. The cores' own bands keep their filling.", "cell": "A periodic cell of 576 atoms, 16.0 Å long along the line, has two straight dislocations of opposite sign. Each lies 20 Å from the nearest other, and the cell was strained to cancel its mean stress, except along the line. They were begun undissociated, and the cell is too small for widely split partials. One dislocation takes the defect.", "method": "Plane-wave PAW DFT in our DFT code, at 0 K, with no vibrations or spin–orbit coupling. Every run has a cutoff of 330 eV (the middle of its fade, and below the program's default for many elements), with our DFT code's larger frozen core for As, and Gaussian smearing of 0.01 eV. r²SCAN relaxed the structures, at its own lattice. The values in HSE06 and a dielectric-dependent r²SCAN hybrid (8.6% exact exchange, which is 1/ε∞ in r²SCAN) are single points on those. Each supercell's energy follows our DFT code's search for lower electronic states, magnetic ones included. The reference is a perfect supercell of 576 atoms with the same length along the line. Forces are under 0.02 eV/Å, at the k-point (¼, ¼, ¼). Charged cells have Kumagai and Oba's correction, with r²SCAN's static permittivity (a mean of 13.7), and the two cells are aligned by the potential at the atoms farthest from the cores. A charge counts only where our own test finds its carriers bound to the defect, and not spread through the cell or along a core. A carrier that only a hybrid's own relaxation would trap is missed.", "search": "At the core the learned potential PET-MAD made 63 relaxations, from unlike sites and from random leaps. At each charge of the main search another learned potential relaxed 43 starts. DFT relaxed 20 structures: the lowest of those and some sites picked for their strain or bonding, and at other charges its own lowest and some with a bond opened. The perfect crystal was searched likewise, with 3 in DFT.", "known_errors": "This kind of calculation missed its small check against measurements. In Si, r²SCAN binds neutral O 44% and neutral B 90% more strongly than measured, and neutral Au 53% more weakly, though measurements average over sites. A weaker check of sites, mostly against images of nitride alloys, passed with 9 of 10: in eight cases in GaN, AlN and diamond (four from one experiment) r²SCAN puts the solute on the observed side of the core, as its size alone would, and in GaN it picks the dislocation that gathers more Al, but not the one that gathers more Mg. Binding energies in other hosts, and the charge levels, are unchecked. In 15 repeats, a cell with 1.8 times the atoms changed r²SCAN's binding by 0.025 eV (3%) on average, and by up to 0.08 eV (20%) for a charged dopant in GaAs. In 5, a longer line changed it by 0.016 eV (1%) on average. In 29 random cases, two searches from different seeds, one twice as wide and neither with exchanges of atoms, gave main values within 0.05 eV in 25. For a vacancy and an interstitial in SiC they differed by 0.6 and 0.7 eV (19 and 66%). In 6 cases the energy at some charge differed by over 0.1 eV, so the other charges and the levels are less sure. On 67 bindings in 14 semiconductors, r²SCAN in VASP differed by 0.024 eV (2%) on average, and at most by 0.18 eV (43%), for Cu in InP. That leaves out five in which VASP ended in another spin state, and those in which it gave no value. In 58 tests of r²SCAN, PBEsol and RPBE on small cells, these settings gave forces within 0.5% of those at 600 eV with the default cores.", "charge": {"at_the_core": 0, "in_the_perfect_crystal": 0}, "binding_energy_eV": {"r²SCAN": 0.52, "HSE06": 0.51, "dielectric-dependent r²SCAN hybrid": 0.53}, "agreement": "All find attraction. They span 0.02 eV, or 4% of their mean size.", "by_charge": {"+2": {"r²SCAN at the core": "3 Ga + 1 As at 2.61–2.77 Å, 0.0 μB, but not stable while the clean core is neutral, so the core itself may hold these carriers", "r²SCAN in the perfect crystal": "leaves holes in a band"}, "+1": {"r²SCAN at the core": "leaves holes in a band", "r²SCAN in the perfect crystal": "not calculated"}, "0": {"r²SCAN at the core": "3 Ga + 1 As at 2.64–2.80 Å, 0.0 μB", "r²SCAN in the perfect crystal": "4 Ga at 2.64 Å, 0.0 μB", "binding_eV": {"r²SCAN": 0.52, "HSE06": 0.51}}, "−1": {"r²SCAN at the core": "3 Ga + 1 As at 2.65–2.80 Å, 1.0 μB, but not stable while the clean core is neutral, so the core itself may hold these carriers", "r²SCAN in the perfect crystal": "not calculated"}, "−2": {"r²SCAN at the core": "3 Ga + 1 As at 2.65–2.80 Å, 0.0 μB, but not stable while the clean core is neutral, so the core itself may hold these carriers", "r²SCAN in the perfect crystal": "leaves electrons in a band"}}, "charge_levels": {"about": "Transitions between the charges that count, in eV above the perfect crystal's valence edge, so with no shallow, hydrogen-like ones. HSE06 has only the charges that r²SCAN makes stable in or near its gap, at the core or in the crystal. The core's are given only within the window in which the clean core stays neutral, as judged by the clean array's bands and by opening a bond to trap two carriers. Here it's narrowed by a deeper trap, which separate runs found by relaxing a guest's charged form without the guest.", "r²SCAN": {"crystal's_gap": 0.96, "in_the_perfect_crystal": "none found", "window": [0.14, 0.79], "at_the_core": "none found", "binding_eV_with_the_Fermi_level_at_the_window's_ends": [0.52, 0.52]}, "HSE06": {"crystal's_gap": 1.36, "in_the_perfect_crystal": "none found", "window": [0.17, 1.1], "at_the_core": "none found", "binding_eV_with_the_Fermi_level_at_the_window's_ends": [0.51, 0.51]}}, "by_place": {"about": "r²SCAN's binding at each unlike place that it relaxed, with the charge 0 there and in the perfect crystal.", "columns": ["x from the core's middle (Å)", "y", "the clean site's volume (% over the crystal's)", "nearest atoms", "binding (eV)"], "rows": [[0.5, -0.4, 5.6, "3 Ga + 1 As at 2.64–2.80 Å", 0.52], [0.6, -0.4, 5.5, "3 Ga + 1 As at 2.64–2.80 Å", 0.52], [2.6, 2.8, 3.1, "4 Ga at 2.60–2.78 Å", 0.28], [-0.9, 2.9, 5.4, "4 Ga at 2.64–2.72 Å", 0.26], [0.4, -0.4, 5.6, "4 Ga at 2.63–3.00 Å", 0.18], [-9.9, -10.1, 0.2, "4 Ga at 2.64–2.65 Å", 0.02, "between the dislocations"], [4.1, -0.4, -3.6, "4 Ga at 2.60–2.68 Å", -0.13]]}, "structures_in_r²SCAN": {"about": "Of the main states. Atoms are given in Å from the guest, with z along the line, and at the core y normal to {111}. The crystal's nearest neighbours are 2.45 Å apart. A Löwdin charge depends on its basis, and suits only a comparison of the two places.", "clean_core": {"period_ang": 8.02, "in_8.02_ang_of_line": {"rings_of_3_4_5_or_7_atoms": {"5": 4, "7": 8}, "atoms_without_their_four_usual_neighbours": {"As bonded to 1 As and 3 Ga": 2, "Ga bonded to 3 As and 1 Ga": 2}}, "shortest_and_longest_bonds_ang": {"Ga–As": [2.39, 2.62], "As–As": [2.59, 2.59], "Ga–Ga": [2.61, 2.61]}, "least_and_greatest_bond_angle_deg": [91, 127]}, "at_the_core": {"ang_from_the_core's_middle": 0.7, "clean_site's_Voronoi_volume_percent_over_the_crystal's": 5.6, "clean_site's_neighbours": {"As": 1, "Ga": 3}, "electron's_potential_energy_at_the_clean_site_over_the_far_atoms'_eV": -0.39, "nearest_atoms": "3 Ga + 1 As at 2.64–2.80 Å", "ang_off_its_site": 0.07, "host_atoms_that_moved_over_0.3_bonds": 0, "Lowdin_charge_e": 0.32, "moment_added_to_the_cell_muB": 0.0, "atoms": ["Bi 0.00 0.00 0.00", "Ga -0.03 -2.63 0.23", "Ga -1.77 1.27 1.52", "Ga 2.34 0.97 0.98", "As 0.11 -0.01 -2.80", "As 3.58 0.08 -1.01", "As -1.49 3.51 0.45", "Ga 2.34 0.94 -2.91", "As 1.23 -3.34 -1.70", "As -2.39 -3.13 -0.34", "As -3.87 0.18 1.05", "As 1.13 -3.14 2.39", "Ga 0.85 4.21 -0.12", "As 2.12 3.36 1.72", "Ga -0.01 -2.36 -3.63"]}, "in_the_perfect_crystal": {"nearest_atoms": "4 Ga at 2.64 Å", "ang_off_its_site": 0.0, "host_atoms_that_moved_over_0.3_bonds": 0, "Lowdin_charge_e": 0.2, "moment_added_to_the_cell_muB": 0.0, "relaxation_volume_from_the_cell's_pressure_ang3": 15.7, "atoms": ["Bi 0.00 0.00 0.00", "Ga -1.25 0.88 2.15", "Ga -1.25 0.88 -2.15", "Ga 0.00 -2.64 0.00", "Ga 2.49 0.88 0.00", "As 0.00 0.00 4.05", "As 0.00 0.00 -4.05", "As 3.52 0.00 2.03", "As 1.17 -3.32 2.03", "As 3.52 0.00 -2.03", "As 1.17 -3.32 -2.03", "As 2.35 3.32 0.00", "As -2.35 -3.32 0.00", "As -3.52 0.00 -2.03", "As -1.18 3.32 -2.03", "As -1.18 3.32 2.03", "As -3.52 0.00 2.03"]}}, "run_times": ["r²SCAN relaxation of the host alone in the dipole's cell, with a search for lower electronic states, in our DFT code (576 atoms): 50 s on one H100.", "a search of a defect's sites and shapes, with the learned potential PET-MAD, 2 runs (576 atoms): 192 to 198 s each on 16 vCPUs (AMD EPYC).", "r²SCAN relaxation of the defect in the dipole's cell, with a search for lower electronic states, in our DFT code, 20 runs (576 atoms): 48 to 162 s each on one H100.", "relaxations with a learned potential, and not DFT, 8 runs (576 atoms): 3 to 10 s each on one shared H100.", "r²SCAN relaxation of the host after the guest has left, in the dipole's cell, with a search for lower electronic states, in our DFT code (576 atoms): 70 s on one H100.", "HSE06 single point of the defect in the dipole's cell, with a search for lower electronic states, in our DFT code, 4 runs (576 atoms): 101 to 108 s each on one H100.", "HSE06 single point of the host alone in the dipole's cell, with a search for lower electronic states, in our DFT code (576 atoms): 85 s on one H200.", "r²SCAN relaxation of carriers that the clean core traps, in the dipole's cell, with a search for lower electronic states, in our DFT code, 3 runs (576 atoms): 52 to 392 s each on one H200.", "HSE06 single point of carriers that the clean core traps, in the dipole's cell, with a search for lower electronic states, in our DFT code, 2 runs (576 atoms): 87 to 94 s each on one H200.", "r²SCAN relaxation of carriers that the clean core traps, in the dipole's cell, with a search for lower electronic states, in our DFT code (576 atoms): 57 s on one H100.", "dielectric-dependent r²SCAN hybrid single point of the defect in the dipole's cell, with a search for lower electronic states, in our DFT code (576 atoms): 135 s on one H100.", "dielectric-dependent r²SCAN hybrid single point of the host alone in the dipole's cell, with a search for lower electronic states, in our DFT code (576 atoms): 117 s on one H200.", "r²SCAN relaxation of the host alone in the perfect supercell, with a search for lower electronic states, in our DFT code (576 atoms): 41 s on one H100.", "r²SCAN relaxation of the defect in the perfect supercell, with a search for lower electronic states, in our DFT code, 3 runs (576 atoms): 45 to 57 s each on one H200.", "HSE06 single point of the defect in the perfect supercell, with a search for lower electronic states, in our DFT code (576 atoms): 88 s on one H200.", "HSE06 single point of the host alone in the perfect supercell, with a search for lower electronic states, in our DFT code (576 atoms): 87 s on one H200.", "dielectric-dependent r²SCAN hybrid single point of the defect in the perfect supercell, with a search for lower electronic states, in our DFT code (576 atoms): 126 s on one H100.", "dielectric-dependent r²SCAN hybrid single point of the host alone in the perfect supercell, with a search for lower electronic states, in our DFT code (576 atoms): 114 s on one H200."]}